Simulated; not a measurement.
{"material": "amorphous B₄₁Si₄₀Ti₁₉ oxide", "nominal_atomic_percent": {"B": 14.67, "O": 64.22, "Si": 14.31, "Ti": 6.8}, "how_its_cells_were_made": "The learned potential PET-MAD-S 1.6 cooled 6 melts of about 100 atoms (starting temperature 4200 to 4300 K) at 110 to 120 K/ps, with its pressure corrected to DFT's, to 45% of their starting temperature, and then to 300 K in a few ps. VASP, in r²SCAN+rVV10 without spin, then relaxed each glass's atoms and volume at 0 K. Springs kept the hot anions from pairing. So fast a quench leaves more disorder than a real glass has, and the composition may really crystallise or unmix.", "cell": "Number 6 of 6. One cell's values scatter about the glass's.", "atoms_in_the_cell": {"B": 16, "O": 66, "Si": 14, "Ti": 7}, "structure": {"method": "A learned potential's quench, last relaxed in r²SCAN+rVV10 by our DFT code.", "cubic_cell_side_angstrom": 10.989, "positions_angstrom": {"B": [[2.73, 2.98, 2.55], [4.89, 6.56, 1.51], [0.22, 3.46, 6.57], [9.27, 5.56, 10.09], [2.49, 4.02, 6.99], [9.96, 7.26, 8.15], [2.34, 9.91, 8.36], [10.23, 2.49, 1.02], [3.22, 0.47, 9.99], [8.42, 1.74, 2.52], [6.03, 1.71, 6.53], [4.96, 3.99, 6.92], [1.66, 10.68, 3.34], [8.13, 5.94, 1.43], [3.49, 0.69, 2.16], [2.9, 7.61, 9.28]], "O": [[1.44, 10.58, 4.69], [6.34, 1.52, 5.21], [5.78, 2.92, 7.07], [8.79, 6.1, 0.25], [10.1, 8.52, 2.2], [6.04, 9.17, 10.08], [3.27, 5.94, 4.26], [2.46, 0.01, 0.05], [2.83, 0.15, 8.71], [6.3, 9.76, 5.38], [6.19, 4.41, 4.45], [10.4, 3.73, 1.52], [0.19, 1.87, 0.24], [9.17, 4.22, 9.76], [7.72, 4.76, 1.96], [5.77, 6.46, 0.48], [1.43, 3.91, 6.15], [2.41, 8.87, 9.22], [6.73, 0.56, 10.96], [8.54, 2.63, 3.55], [1.81, 9.74, 7.12], [4.76, 0.61, 1.71], [6.4, 4.68, 9.62], [4.32, 1.24, 10.17], [1.12, 4.71, 10.81], [5.72, 2.89, 0.74], [7.57, 0.69, 2.72], [10.77, 10.07, 10.56], [5.46, 7.58, 4.1], [5.33, 5.24, 7.3], [1.93, 4.05, 2.26], [9.84, 6.41, 9.2], [4.24, 7.36, 9.29], [10.81, 2.23, 6.12], [4.76, 5.24, 2.09], [0.26, 6.09, 2.03], [3.7, 4.65, 10.49], [9.89, 6.81, 6.86], [2.06, 6.55, 9.36], [3.17, 8.58, 5.19], [4.1, 7.57, 1.88], [5.15, 9.06, 7.61], [3.71, 3.86, 6.38], [2.32, 4.14, 8.35], [8.64, 2.35, 7.8], [8.97, 5.2, 4.83], [10.19, 8.58, 8.37], [9.14, 1.73, 1.37], [7.87, 7.51, 5.4], [6.72, 7.11, 8.5], [1.65, 8.04, 3.07], [0.66, 10.87, 2.43], [3.68, 3.09, 3.52], [10.44, 0.14, 8.14], [3.9, 10.86, 5.98], [7.94, 4.93, 7.56], [7.95, 7.04, 2.24], [8.37, 10.17, 9.41], [3.0, 10.68, 2.94], [8.81, 0.22, 5.51], [7.69, 9.2, 3.48], [7.98, 9.39, 0.88], [6.0, 0.57, 7.32], [10.48, 4.17, 7.46], [10.44, 7.24, 4.37], [2.65, 1.79, 1.9]], "Si": [[0.72, 4.68, 1.39], [8.49, 8.58, 2.14], [5.57, 8.18, 8.91], [5.28, 10.29, 6.61], [9.3, 6.7, 5.38], [2.31, 4.99, 9.74], [7.28, 10.08, 10.6], [5.4, 1.36, 0.41], [0.16, 7.47, 2.92], [2.55, 9.95, 5.71], [9.95, 9.95, 9.16], [6.61, 5.51, 8.26], [9.04, 3.89, 8.16], [6.76, 8.32, 4.57]], "Ti": [[7.39, 0.22, 4.45], [3.42, 7.62, 3.66], [5.39, 4.61, 0.13], [9.63, 1.13, 6.88], [4.48, 4.67, 3.82], [0.76, 0.19, 0.62], [7.84, 4.3, 3.74]]}}, "density": {"method": "The volume that VASP's r²SCAN+rVV10 gave after the learned potential's quench.", "known_error": "It was 4% from the measured density (root mean square) in 45 oxide glasses and dense films.", "g_per_cm3": 2.45}, "thermal_conductivity": {"method": "Calculated by the harmonic theory of Allen and Feldman, in r²SCAN+rVV10 without spin, by our plane-wave PAW DFT code. That relaxed the cell's atoms again at its volume, to 0.003 eV/Å, and found its force constants by perturbation theory, at 500 eV and Γ. They were interpolated to 4×4×4 wavevectors, with the long-ranged forces of the Born charges. A mode's diffusivity sums its couplings to the others by the heat flux, and we gave that sum's delta function a Gaussian's standard deviation of 1.6 meV, which is four spacings of the lower half of the modes. The modes have Bose–Einstein statistics, and the structure is frozen at every temperature. Anharmonicity, the long free paths of sound waves, any electrons' heat and a film's interfaces are left out.", "known_error": "It usually reads low, and it failed its check on films. For about 55 bulk oxide glasses at room temperature, it gave a median 0.8 of the measured value, and 0.65 to 1.1 for eight in ten. About a quarter of those were measured as diffusivities, which we multiplied by our own heat capacities. For 19 oxide and nitride films the median was 0.8 too, but that range was 0.5 to 1.6, and it predicted the changes between one laboratory's films no better than assuming none. In–Zn and In–Ga–Zn oxides read 0.45 to 0.75, and no oxide of Hf or Zr could be checked. Other temperatures are nearly unchecked, and the cold values can be much lower still, as Si₃N₄'s was at 100 K.", "cautions": ["Some of these results are doubtful; see the notes after them."], "at_300_k_w_per_m_k": 0.724, "along_x_y_and_z_at_300_k_w_per_m_k": [0.693, 0.737, 0.742], "by_temperature_w_per_m_k": {"100 K": 0.39, "150 K": 0.517, "200 K": 0.606, "250 K": 0.672, "300 K": 0.724, "400 K": 0.799, "500 K": 0.85, "600 K": 0.885}, "notes_on_the_results": {"cautions": ["In this cell, some interpolated modes away from Γ are imaginary, and are left out."]}}, "dielectric_response": {"method": "Perturbation theory in r²SCAN+rVV10 by our DFT code, on a shifted 2×2×2 mesh, with the ions' part from the harmonic modes at Γ. One soft mode can dominate that part in a cell.", "known_error": "These weren't themselves checked against measurements. In 356 oxide cells both constants were a median 2% above those of a method in VASP, whose static constant erred by about 25% against measured oxides. That one was 1.6 to 1.8 times too high for five of nine films with much La or Zr, and only 0.4 to 0.6 of the four highest measured constants, those of Nb₂O₅, SrTa₂O₆, LaLuO₃ and a bismuth borate.", "electronic_dielectric_constant": 2.65, "static_dielectric_constant": 5.29, "mean_born_charges_e": {"B": 2.37, "O": -1.74, "Si": 3.52, "Ti": 3.96}}, "run_times": ["r²SCAN+rVV10 relaxation, perturbation theory with a field and Allen–Feldman sums in our DFT code (103 atoms): 458 s on 16 vCPUs (AMD EPYC)."]}